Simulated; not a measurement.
{"formula": "CaNi4Si4", "space_group": "I4/m", "property": "Bader charges", "method": {"name": "r²SCAN, with Bader's analysis of the density", "program": "our DFT code", "known_error": "In our tests on over 100 crystals, our DFT code's and VASP's mean charges of an element differed by 0.01 e in the median, and by about 0.3 e at most, in perchlorates, where our DFT code's match a calculation with all the electrons."}, "notes": ["A Bader charge is not an oxidation state: in a salt it's usually smaller, and in an alloy it also counts how the atoms share the space.", "Our own script averages the atoms' charges, and gives any maximum of the density on a bond between two like atoms of a non-metal or metalloid to those atoms.", "Electrons between the atoms, as in an electride, count as an atom's unless the density has a maximum there."], "structure": {"cell": {"a": 7.813, "c": 4.274}, "sites": [["Ca", "2a", 0, 0, 0], ["Ni", "8h", 0.1884, 0.3271, 0], ["Si", "8h", 0.1151, 0.6131, 0]], "relaxed_in": "r²SCAN", "starting_structure": "a calculated one from the Alexandria database"}, "values": {"mean_charges_e": {"Ca": 1.46, "Ni": -0.75, "Si": 0.39}, "mean_basin_volumes_Å3": {"Ca": 14.6, "Ni": 15.9, "Si": 13.1}}, "ground_state": {"method": "r²SCAN", "program": "our DFT code", "energy_above_hull_meV_per_atom": 44, "magnetic_order": "none"}, "run_times": {"this_property": ["Our DFT code, r²SCAN single point with Bader charges (9 atoms, 768 k-points): 38 s on 4 vCPUs (AMD EPYC)."]}}